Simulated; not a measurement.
{"material": "amorphous SiO₂/largely crystalline HfO₂ with an oxide layer of 75% Pm and 25% Mg", "family": "dipole layers between amorphous silica and largely crystalline hafnia", "design": {"dopant": "Pm", "codopant": "Mg", "share": 25}, "added_cations_1e14_per_cm2": {"Mg": 1.81, "Pm": 5.44}, "method": "Learned potentials made this structure. NEP89 quenched the two films, and PET-MAD relaxed them, and then, with every mass set to 25 u, melted the middle of the stack at 5000 K, held it at 3200 K for 4.5 ps, cooled it to 1400 K in 9 ps and then to 100 K, and relaxed it. r²SCAN in our DFT code at 500 eV (PAW, Γ point, dipole correction) then relaxed it for up to 12 steps, towards 0.12 eV/Å. Atoms tagged 0 stayed where the potentials put them, and those tagged 2 moved as one body. The undoped stacks' and crystalline oxides' values were calculated beforehand in our DFT code, with the same PAW files. A threshold shift is the vacuum step of a blank, which is the same stack with a layer of HfO₂, less this stack's. The learned potential is poor for open 4f shells, so it melted La in place of Pm, and only the DFT relaxation tells the two apart. There Pm is trivalent, with its 4f electrons held in the core, so their levels are left out of the gap.", "check_against_measurements": "This method missed its check: for six elements, differences between mean shifts were 0.32 V off, where 0.25 was allowed and predicting no change gives 0.44. That supports a large change's direction, and not its size. The other quantities are unchecked. No measured shift was compared for Pm.", "limits": "There is no silicon channel, gate metal or fixed charge, and the layer was put at the interface by hand. The potentials have no explicit long-range electrostatics. PET-MAD's energies favour large dipoles more than r²SCAN's do, so it probably exaggerates differences between layers. The slab's free faces can set its gap. The melt's height is fixed by an assumed volume for each oxide, which the added thickness mostly repeats.", "note": "This is one small glass. Its step scatters from glass to glass by 0.6 to 1.2 V, depending on the layer, so only the mean of many is a prediction. A state's shares are as our DFT code divides it among the atoms, and another division would give other shares.", "caution": "Some of these results are doubtful; see the notes after them.", "zero_of_the_shifts": "The blank only adds HfO₂ to HfO₂, which should shift nothing, yet its vacuum step lies 0.26 ± 0.05 V from that of the stack with no layer, for an unknown cause. So the zero of these shifts is unsure by about that much, and those from the blank were mostly more negative than the measured ones.", "threshold_shift_of_all_cells_V": {"mean": -0.619, "standard_error": 0.078, "cells": 128, "mean_from_the_stack_with_no_layer": -0.355}, "r2SCAN": {"vacuum_step_hafnia_less_silica_eV": -0.641, "slab_gap_eV": 4.42, "highest_filled_state_shares": {"Si": 0.01, "O": 0.95, "Hf": 0.03, "Mg": 0.0, "Pm": 0.01}, "lowest_empty_state_shares": {"Si": 0.14, "O": 0.58, "Hf": 0.11, "Mg": 0.01, "Pm": 0.16}, "threshold_shift_V": -1.276, "largest_force_left_eV_per_angstrom": 0.164, "dopants": {"Mg": {"effective_coordination_number": 4.73, "oxygen_bond_angstrom": 2.08, "share_of_its_oxygens_on_Si": 0.6, "share_of_its_oxygens_on_Hf": 0.5}, "Pm": {"effective_coordination_number": 5.35, "oxygen_bond_angstrom": 2.365, "share_of_its_oxygens_on_Si": 0.5, "share_of_its_oxygens_on_Hf": 0.57}}, "Si_O_Si_bridges": 41, "oxygens_on_one_Si": 13, "O_O_bonds": 0}, "structure_from_the_learned_potentials": {"cell_angstrom": [10.5, 10.5, 29.0], "elements": "Si Si O O Si O Si O O O O O Si O O O Si O O O O Si O O Si O O O O O Si O O O O O O Si O O Si O O O Si O O O O O O Si O Si O O O Si O Si Si O Si Si Si Si Si O Si O Si O O O O Hf O Hf O O Hf O O Hf Hf Hf O Hf Hf O Hf O O O O O O O O Hf Hf O O O Hf Hf O Hf O O O O O Hf O O Hf Hf O O O Hf O O O O O Hf O O O Hf Hf O O O O Hf Hf Hf O O O O O O O Mg O O Pm O O Pm O Pm O O O Pm Pm Mg Pm", "tags": "1110110010101001010011110011100110001110111001110010000001111010000001102221222211111211211112222121222122122211211222111121112111222122112121211111111111111111111", "positions_angstrom": [[9.082, 8.774, 11.241], [1.383, 4.369, 11.321], [9.402, 7.707, 10.076], [8.092, 8.083, 7.817], [9.851, 3.232, 9.531], [7.754, 9.67, 10.865], [3.524, 4.917, 7.842], [3.116, 3.634, 6.898], [2.485, 8.311, 10.006], [4.098, 6.416, 5.35], [2.303, 2.995, 10.947], [0.769, 2.7, 5.921], [3.88, 7.855, 16.719], [2.774, 8.664, 6.32], [2.64, 6.227, 7.483], [7.151, 1.548, 10.004], [5.498, 5.743, 5.983], [0.408, 4.376, 10.007], [1.29, 6.825, 5.395], [4.812, 10.078, 5.914], [4.492, 9.555, 10.964], [4.667, 4.899, 10.588], [1.982, 5.923, 11.315], [2.477, 0.606, 10.358], [6.309, 0.128, 6.109], [5.06, 5.32, 7.489], [5.889, 8.463, 13.042], [4.455, 6.537, 10.593], [3.517, 4.548, 9.401], [6.863, 2.955, 7.552], [2.055, 2.389, 6.877], [4.406, 2.029, 9.307], [0.553, 7.324, 15.331], [10.346, 6.828, 7.736], [1.585, 2.335, 8.436], [8.13, 5.674, 8.83], [0.676, 1.225, 12.834], [7.356, 0.667, 11.361], [6.172, 0.892, 12.384], [6.619, 6.899, 5.927], [10.278, 0.927, 11.549], [10.274, 1.795, 10.192], [7.649, 5.908, 11.644], [3.594, 10.123, 8.35], [2.75, 7.057, 6.089], [8.513, 3.674, 10.323], [6.106, 4.507, 9.997], [8.989, 8.274, 12.766], [6.418, 1.572, 5.349], [9.166, 7.465, 5.495], [8.714, 1.204, 12.138], [3.431, 10.082, 6.743], [10.021, 4.987, 5.984], [7.791, 7.989, 6.209], [2.642, 0.963, 6.379], [6.151, 4.342, 5.375], [6.517, 0.387, 7.694], [3.012, 7.132, 11.015], [10.364, 9.824, 11.26], [3.277, 9.747, 9.897], [2.789, 2.088, 9.62], [9.66, 3.036, 7.905], [7.612, 5.049, 10.312], [9.029, 7.041, 8.656], [10.364, 6.546, 6.125], [6.956, 3.012, 5.919], [6.589, 1.735, 8.579], [8.534, 3.008, 5.522], [9.867, 3.431, 6.33], [0.877, 4.244, 12.844], [4.468, 8.989, 12.561], [7.341, 9.453, 5.656], [5.999, 7.307, 23.644], [8.391, 9.056, 21.637], [3.192, 0.306, 23.592], [3.149, 2.983, 16.338], [5.67, 2.057, 21.833], [9.808, 0.303, 22.123], [5.998, 0.307, 23.645], [3.142, 9.058, 21.635], [0.241, 3.693, 17.389], [1.86, 0.412, 19.139], [7.582, 8.118, 15.284], [3.057, 2.124, 19.557], [0.604, 0.374, 17.593], [7.143, 9.056, 23.222], [5.552, 0.062, 16.193], [5.58, 0.571, 18.074], [4.557, 7.307, 22.118], [4.841, 4.013, 16.577], [3.116, 9.092, 19.576], [9.405, 0.394, 14.998], [7.724, 7.506, 18.467], [5.67, 5.556, 21.832], [3.141, 2.058, 21.635], [0.75, 0.304, 23.648], [3.141, 5.56, 21.636], [3.814, 10.195, 13.411], [8.44, 3.808, 23.597], [8.67, 5.683, 19.345], [1.895, 5.554, 23.223], [5.999, 3.808, 23.646], [0.42, 9.055, 21.835], [1.604, 9.884, 16.179], [7.144, 5.556, 23.223], [1.894, 2.054, 23.223], [6.836, 2.218, 18.065], [7.144, 2.056, 23.223], [0.749, 3.805, 23.651], [3.19, 3.807, 23.591], [4.404, 0.36, 19.923], [7.375, 5.054, 17.947], [8.391, 2.058, 21.638], [7.044, 6.822, 16.626], [4.418, 3.593, 20.01], [3.191, 7.307, 23.594], [9.807, 7.304, 22.123], [4.558, 3.808, 22.119], [4.308, 7.474, 19.992], [9.606, 0.305, 20.017], [2.064, 3.619, 18.613], [8.374, 1.863, 19.44], [0.419, 5.555, 21.836], [9.198, 3.777, 16.18], [3.523, 1.88, 14.811], [1.612, 8.02, 19.044], [0.418, 2.055, 21.838], [0.66, 7.475, 17.388], [9.267, 3.778, 19.835], [3.906, 1.72, 17.767], [0.751, 7.304, 23.648], [1.896, 9.053, 23.222], [9.807, 3.804, 22.124], [9.934, 9.131, 17.787], [8.44, 7.307, 23.597], [8.44, 0.305, 23.595], [7.209, 10.439, 19.141], [8.662, 9.028, 19.447], [4.558, 0.308, 22.12], [6.901, 3.678, 16.327], [5.669, 9.058, 21.832], [7.048, 5.379, 15.262], [8.391, 5.559, 21.638], [7.274, 2.355, 14.893], [3.694, 8.221, 15.194], [4.372, 4.223, 12.004], [9.629, 7.329, 20.079], [3.584, 10.3, 15.392], [10.275, 5.744, 17.987], [3.237, 7.814, 12.498], [3.858, 5.502, 18.94], [1.698, 4.433, 15.956], [9.766, 1.925, 18.044], [4.0, 1.945, 12.572], [1.216, 2.04, 16.557], [0.332, 9.501, 14.165], [2.631, 6.815, 17.042], [5.139, 6.92, 17.118], [3.988, 9.175, 17.716], [2.135, 6.082, 14.416], [7.086, 10.33, 14.542], [7.374, 7.105, 13.237], [9.548, 2.656, 14.214]]}, "structure_after_r2SCAN": {"cell_angstrom": [10.5, 10.5, 29.0], "elements": "Si Si O O Si O Si O O O O O Si O O O Si O O O O Si O O Si O O O O O Si O O O O O O Si O O Si O O O Si O O O O O O Si O Si O O O Si O Si Si O Si Si Si Si Si O Si O Si O O O O Hf O Hf O O Hf O O Hf Hf Hf O Hf Hf O Hf O O O O O O O O Hf Hf O O O Hf Hf O Hf O O O O O Hf O O Hf Hf O O O Hf O O O O O Hf O O O Hf Hf O O O O Hf Hf Hf O O O O O O O Mg O O Pm O O Pm O Pm O O O Pm Pm Mg Pm", "tags": "1110110010101001010011110011100110001110111001110010000001111010000001102221222211111211211112222121222122122211211222111121112111222122112121211111111111111111111", "positions_angstrom": [[9.127, 8.781, 11.175], [1.423, 4.333, 11.23], [9.456, 7.668, 10.069], [8.092, 8.083, 7.817], [9.897, 3.266, 9.506], [7.833, 9.679, 10.734], [3.524, 4.917, 7.842], [3.116, 3.634, 6.898], [2.526, 8.292, 10.006], [4.098, 6.416, 5.35], [2.373, 2.968, 10.9], [0.769, 2.7, 5.921], [3.946, 7.978, 16.465], [2.774, 8.664, 6.32], [2.64, 6.227, 7.483], [7.296, 1.579, 9.948], [5.498, 5.743, 5.983], [0.522, 4.387, 9.866], [1.29, 6.825, 5.395], [4.812, 10.078, 5.914], [4.642, 9.48, 10.825], [4.735, 4.833, 10.532], [2.076, 5.878, 11.334], [2.601, 0.607, 10.366], [6.309, 0.128, 6.109], [5.06, 5.32, 7.489], [6.059, 8.575, 12.974], [4.514, 6.466, 10.434], [3.549, 4.466, 9.373], [6.863, 2.955, 7.552], [2.055, 2.389, 6.877], [4.506, 2.004, 9.275], [0.654, 7.573, 14.974], [10.346, 6.828, 7.736], [1.585, 2.335, 8.436], [8.13, 5.674, 8.83], [0.816, 1.163, 12.678], [7.465, 0.662, 11.28], [6.276, 0.88, 12.296], [6.619, 6.899, 5.927], [10.376, 0.895, 11.425], [10.31, 1.806, 10.12], [7.626, 5.986, 11.567], [3.594, 10.123, 8.35], [2.75, 7.057, 6.089], [8.622, 3.734, 10.377], [6.175, 4.421, 9.963], [9.038, 8.367, 12.723], [6.418, 1.572, 5.349], [9.166, 7.465, 5.495], [8.835, 1.119, 12.1], [3.431, 10.082, 6.743], [10.021, 4.987, 5.984], [7.791, 7.989, 6.209], [2.642, 0.963, 6.379], [6.151, 4.342, 5.375], [6.517, 0.387, 7.694], [3.107, 7.073, 10.932], [10.45, 9.791, 11.136], [3.344, 9.715, 9.884], [2.857, 2.083, 9.568], [9.66, 3.036, 7.905], [7.644, 5.053, 10.302], [9.029, 7.041, 8.656], [10.364, 6.546, 6.125], [6.956, 3.012, 5.919], [6.589, 1.735, 8.579], [8.534, 3.008, 5.522], [9.867, 3.431, 6.33], [0.731, 4.118, 12.64], [4.624, 8.991, 12.45], [7.341, 9.453, 5.656], [5.971, 7.677, 23.176], [8.363, 9.426, 21.169], [3.163, 0.676, 23.123], [3.358, 3.224, 15.744], [5.642, 2.427, 21.365], [9.78, 0.673, 21.654], [5.97, 0.678, 23.176], [3.114, 9.428, 21.166], [0.358, 4.052, 16.858], [1.844, 0.71, 18.501], [7.66, 8.494, 15.331], [2.966, 2.47, 19.096], [0.51, 0.693, 16.861], [7.114, 9.426, 22.753], [5.612, 0.383, 15.834], [5.636, 1.029, 17.666], [4.529, 7.677, 21.649], [5.1, 4.073, 15.605], [3.059, 9.489, 19.101], [9.669, 0.489, 15.056], [7.634, 7.761, 18.226], [5.642, 5.926, 21.364], [3.113, 2.428, 21.167], [0.721, 0.674, 23.179], [3.113, 5.93, 21.167], [3.824, 10.191, 13.157], [8.411, 4.178, 23.128], [8.719, 6.018, 18.93], [1.866, 5.924, 22.754], [5.97, 4.178, 23.178], [0.391, 9.426, 21.366], [1.708, 10.05, 15.733], [7.116, 5.926, 22.754], [1.866, 2.425, 22.754], [6.914, 2.614, 17.571], [7.115, 2.426, 22.754], [0.721, 4.175, 23.182], [3.162, 4.177, 23.122], [4.393, 0.728, 19.452], [7.598, 5.31, 17.408], [8.363, 2.428, 21.17], [6.974, 7.043, 16.394], [4.274, 4.019, 19.538], [3.163, 7.677, 23.125], [9.778, 7.674, 21.654], [4.53, 4.178, 21.65], [4.28, 7.864, 19.579], [9.582, 0.663, 19.571], [1.841, 3.941, 18.36], [8.452, 2.246, 18.959], [0.391, 5.925, 21.367], [9.365, 4.196, 15.585], [3.527, 1.899, 14.395], [1.706, 8.137, 18.717], [0.39, 2.425, 21.369], [0.66, 7.785, 17.037], [9.271, 4.119, 19.459], [3.935, 2.18, 17.346], [0.722, 7.675, 23.179], [1.867, 9.424, 22.753], [9.779, 4.174, 21.655], [9.985, 9.419, 17.433], [8.412, 7.677, 23.129], [8.412, 0.675, 23.127], [7.231, 10.803, 18.646], [8.639, 9.369, 19.014], [4.53, 0.678, 21.651], [7.153, 3.961, 15.734], [5.641, 9.428, 21.363], [7.129, 5.803, 14.792], [8.363, 5.929, 21.169], [7.61, 2.461, 14.534], [3.91, 8.209, 14.897], [4.448, 4.173, 11.947], [9.682, 7.686, 19.615], [3.668, 10.412, 15.113], [10.338, 6.044, 17.582], [3.452, 7.74, 12.393], [3.329, 5.973, 18.829], [1.96, 4.721, 15.606], [9.837, 2.328, 17.564], [4.147, 1.87, 12.303], [1.173, 2.382, 15.872], [0.384, 9.584, 13.864], [2.603, 7.048, 16.698], [5.074, 6.966, 16.999], [3.978, 9.407, 17.258], [2.408, 6.457, 14.28], [7.294, 10.522, 14.411], [7.438, 7.093, 13.216], [9.889, 2.681, 13.991]]}, "notes_on_the_results": {"known_limit": "Where our DFT code holds a lanthanide's 4f shell in the core, it uses pslibrary's PAW files with an added f projector. That projector was set by agreement with VASP, so a repeat in VASP isn't wholly independent. "}, "run_times": ["melt and quench of 2 cells with the learned potential PET-MAD, 64 runs (163 atoms): 2,687 to 6,973 s each on 4 vCPUs (AMD EPYC, Intel Xeon).", "r²SCAN relaxation in our DFT code, 128 runs (163 atoms): 160 to 1,145 s each on 16 vCPUs (AMD EPYC, Intel Xeon).", "HSE06 single point in our DFT code, 4 runs (163 atoms): 549 to 961 s each on 16 vCPUs (AMD EPYC, Intel Xeon)."]}